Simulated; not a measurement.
{"material": "amorphous SiO₂/largely crystalline HfO₂ with an oxide layer of 75% Ag and 25% Be", "family": "dipole layers between amorphous silica and largely crystalline hafnia", "design": {"dopant": "Be", "codopant": "Ag", "share": 75}, "added_cations_1e14_per_cm2": {"Ag": 5.44, "Be": 1.81}, "method": "Learned potentials made this structure. NEP89 quenched the two films, and PET-MAD relaxed them, and then, with every mass set to 25 u, melted the middle of the stack at 5000 K, held it at 3200 K for 4.5 ps, cooled it to 1400 K in 9 ps and then to 100 K, and relaxed it. r²SCAN at 500 eV (PAW, Γ point, dipole correction) then relaxed it for up to 12 steps, towards 0.12 eV/Å. Atoms tagged 0 stayed where the potentials put them, and those tagged 2 moved as one body. The undoped stacks' and crystalline oxides' values were calculated beforehand in the DFT code, with the same PAW files. A threshold shift is the vacuum step of a blank, which is the same stack with a layer of HfO₂, less this stack's.", "check_against_measurements": "This method missed its check: for six elements, differences between mean shifts were 0.32 V off, where 0.25 was allowed and predicting no change gives 0.44. That supports a large change's direction, and not its size. The other quantities are unchecked. No measured shift was compared for Ag. No measured shift was compared for Be.", "limits": "There is no silicon channel, gate metal or fixed charge, and the layer was put at the interface by hand. The potentials have no explicit long-range electrostatics. PET-MAD's energies favour large dipoles more than r²SCAN's do, so it probably exaggerates differences between layers. The slab's free faces can set its gap. The melt's height is fixed by an assumed volume for each oxide, which the added thickness mostly repeats.", "note": "This is one small glass. Its step scatters from glass to glass by 0.6 to 1.2 V, depending on the layer, so only the mean of many is a prediction. A state's shares are as the DFT code divides it among the atoms, and another division would give other shares.", "zero_of_the_shifts": "The blank only adds HfO₂ to HfO₂, which should shift nothing, yet its vacuum step lies 0.26 ± 0.05 V from that of the stack with no layer, for an unknown cause. So the zero of these shifts is unsure by about that much, and those from the blank were mostly more negative than the measured ones.", "threshold_shift_of_all_cells_V": {"mean": -0.872, "standard_error": 0.078, "cells": 122, "mean_from_the_stack_with_no_layer": -0.612}, "r2SCAN": {"vacuum_step_hafnia_less_silica_eV": -0.132, "slab_gap_eV": 2.953, "highest_filled_state_shares": {"O": 0.51, "Si": 0.0, "Hf": 0.04, "Ag": 0.46, "Be": 0.0}, "lowest_empty_state_shares": {"O": 0.46, "Si": 0.03, "Hf": 0.06, "Ag": 0.44, "Be": 0.01}, "threshold_shift_V": -1.69, "largest_force_left_eV_per_angstrom": 0.109, "dopants": {"Ag": {"effective_coordination_number": 2.6, "oxygen_bond_angstrom": 2.257, "share_of_its_oxygens_on_Si": 0.23, "share_of_its_oxygens_on_Hf": 0.92}, "Be": {"effective_coordination_number": 3.33, "oxygen_bond_angstrom": 1.585, "share_of_its_oxygens_on_Si": 0.29, "share_of_its_oxygens_on_Hf": 0.86}}, "Si_O_Si_bridges": 45, "oxygens_on_one_Si": 6, "O_O_bonds": 0}, "structure_from_the_learned_potentials": {"cell_angstrom": [10.5, 10.5, 28.0], "elements": "O O Si O O O O O O Si Si Si Si O O Si O Si O O O Si Si O O Si O O Si O O O O Si O Si Si O O Si O O O O O O O O Si O O O Si O O O O Si Si Si Si O Si Si O O O O O Si O O Hf O O Hf O Hf Hf O O O Hf Hf O O Hf O Hf O Hf O O O Hf O Hf O O O O O Hf O O O O O O O O O O O O O O O O Hf O O Hf Hf O O O Hf O O Hf Hf O O O Hf O O Hf Hf O Hf Hf Hf Ag Ag Ag O O Be O Be Ag O O Ag Ag", "tags": "1100100101001000111011101110101010011110011010010110010101100001001110102121212121212111222222121111122122221112111121111112112222112222122121221111111111111", "positions_angstrom": [[9.993, 2.037, 12.556], [4.45, 8.419, 9.764], [0.344, 5.976, 6.055], [9.718, 9.804, 5.244], [3.717, 2.523, 9.701], [4.152, 6.838, 7.742], [7.251, 0.693, 5.128], [8.524, 3.963, 11.332], [0.529, 8.757, 7.362], [6.508, 1.003, 10.644], [0.458, 9.596, 8.734], [3.5, 6.407, 6.315], [3.99, 5.058, 11.74], [6.832, 5.11, 6.605], [0.654, 3.058, 7.787], [5.507, 4.121, 6.474], [6.938, 10.345, 9.606], [9.742, 7.906, 10.859], [7.792, 5.381, 9.061], [6.113, 8.684, 7.748], [1.217, 2.409, 10.287], [5.12, 3.31, 9.53], [8.222, 5.408, 10.643], [4.323, 5.068, 5.858], [0.703, 7.912, 11.622], [1.648, 9.237, 11.389], [2.566, 4.431, 11.219], [5.189, 3.599, 7.982], [0.295, 2.072, 9.037], [5.562, 2.706, 5.602], [7.214, 6.205, 11.682], [8.28, 10.356, 7.331], [5.193, 0.642, 11.43], [6.818, 10.139, 8.014], [4.544, 0.043, 5.212], [0.083, 0.691, 13.345], [2.626, 2.846, 10.82], [5.815, 8.423, 12.03], [9.75, 8.904, 9.58], [5.759, 1.071, 5.765], [3.595, 9.379, 7.362], [3.945, 6.649, 11.725], [6.391, 2.401, 9.841], [9.48, 6.137, 6.985], [2.998, 2.08, 12.195], [8.721, 3.647, 7.335], [3.735, 7.748, 5.353], [1.721, 9.42, 9.777], [0.486, 8.895, 5.728], [9.364, 2.064, 9.801], [9.578, 6.314, 10.609], [1.92, 6.02, 6.533], [4.563, 8.34, 8.166], [7.723, 1.347, 11.688], [1.916, 9.595, 5.284], [5.098, 4.499, 10.672], [0.292, 7.362, 5.159], [4.384, 8.166, 11.342], [7.229, 7.701, 12.398], [8.717, 0.44, 5.86], [3.476, 9.358, 5.734], [0.119, 4.393, 5.576], [10.071, 3.192, 6.571], [8.947, 2.382, 11.359], [9.642, 1.796, 5.858], [0.574, 0.648, 8.358], [3.166, 9.082, 11.937], [0.856, 10.413, 12.118], [4.072, 4.486, 13.296], [8.234, 5.179, 7.472], [8.506, 8.453, 11.728], [5.866, 0.78, 7.361], [6.69, 5.878, 21.345], [1.02, 4.238, 14.351], [4.942, 6.991, 21.054], [4.886, 4.684, 18.639], [6.689, 4.505, 22.817], [2.423, 2.988, 14.097], [1.443, 3.214, 22.445], [2.58, 8.28, 18.039], [3.192, 4.505, 22.816], [4.493, 6.104, 17.265], [8.442, 8.464, 22.441], [1.219, 7.787, 16.304], [1.444, 9.72, 20.859], [8.458, 4.472, 17.468], [3.521, 1.813, 17.766], [6.705, 0.392, 19.168], [3.19, 5.878, 21.343], [3.191, 9.755, 22.817], [10.191, 0.631, 21.341], [10.191, 4.508, 22.818], [3.192, 2.064, 22.872], [6.692, 7.314, 22.87], [1.472, 9.901, 18.649], [1.443, 4.469, 20.862], [8.737, 8.66, 15.301], [6.919, 2.072, 15.222], [1.366, 1.194, 14.276], [1.962, 0.565, 17.052], [10.213, 0.285, 19.276], [8.44, 4.469, 20.862], [8.442, 3.214, 22.445], [7.722, 9.963, 16.599], [10.192, 2.066, 22.869], [3.19, 7.314, 22.868], [4.942, 1.743, 21.055], [10.192, 7.317, 22.869], [4.237, 0.631, 13.883], [3.186, 2.508, 15.796], [10.476, 7.773, 14.768], [8.44, 9.719, 20.857], [1.731, 5.995, 17.104], [8.367, 1.691, 17.855], [8.548, 7.047, 16.464], [3.042, 3.57, 18.539], [8.441, 6.994, 21.054], [10.496, 8.96, 17.368], [7.418, 7.896, 13.978], [8.402, 10.002, 18.631], [3.174, 5.904, 19.292], [5.43, 2.83, 17.852], [6.596, 1.253, 16.917], [6.691, 0.628, 21.345], [0.28, 3.162, 18.586], [3.099, 0.559, 19.27], [10.191, 9.757, 22.811], [1.442, 8.464, 22.441], [4.941, 9.716, 20.86], [1.443, 1.746, 21.054], [3.076, 0.102, 15.358], [8.897, 3.235, 18.873], [4.942, 4.467, 20.86], [6.692, 2.064, 22.871], [6.692, 9.755, 22.816], [4.942, 8.462, 22.444], [10.131, 5.859, 19.196], [8.441, 1.745, 21.054], [3.191, 0.629, 21.346], [8.336, 6.432, 18.284], [1.441, 6.994, 21.053], [1.394, 4.788, 18.723], [10.19, 5.88, 21.346], [4.942, 3.213, 22.443], [6.779, 0.322, 13.779], [4.316, 5.571, 15.243], [5.214, 8.88, 18.725], [9.493, 10.332, 14.137], [7.627, 8.199, 18.76], [4.129, 0.961, 12.435], [4.677, 0.388, 16.705], [3.164, 6.782, 17.945], [0.694, 6.162, 13.37], [6.65, 5.571, 19.181], [2.616, 8.72, 15.252], [5.694, 3.318, 14.167], [9.922, 4.409, 15.822]]}, "structure_after_r2SCAN": {"cell_angstrom": [10.5, 10.5, 28.0], "elements": "O O Si O O O O O O Si Si Si Si O O Si O Si O O O Si Si O O Si O O Si O O O O Si O Si Si O O Si O O O O O O O O Si O O O Si O O O O Si Si Si Si O Si Si O O O O O Si O O Hf O O Hf O Hf Hf O O O Hf Hf O O Hf O Hf O Hf O O O Hf O Hf O O O O O Hf O O O O O O O O O O O O O O O O Hf O O Hf Hf O O O Hf O O Hf Hf O O O Hf O O Hf Hf O Hf Hf Hf Ag Ag Ag O O Be O Be Ag O O Ag Ag", "tags": "1100100101001000111011101110101010011110011010010110010101100001001110102121212121212111222222121111122122221112111121111112112222112222122121221111111111111", "positions_angstrom": [[10.102, 2.174, 12.522], [4.484, 8.478, 9.758], [0.344, 5.976, 6.055], [9.718, 9.804, 5.244], [3.828, 2.467, 9.698], [4.152, 6.838, 7.742], [7.251, 0.693, 5.128], [8.547, 4.033, 11.332], [0.529, 8.757, 7.362], [6.608, 1.032, 10.619], [0.458, 9.596, 8.734], [3.5, 6.407, 6.315], [4.014, 5.084, 11.675], [6.832, 5.11, 6.605], [0.654, 3.058, 7.787], [5.507, 4.121, 6.474], [7.005, 10.354, 9.591], [9.734, 7.967, 10.865], [7.791, 5.393, 9.052], [6.113, 8.684, 7.748], [1.342, 2.317, 10.257], [5.198, 3.301, 9.528], [8.234, 5.466, 10.635], [4.323, 5.068, 5.858], [0.662, 8.01, 11.644], [1.649, 9.278, 11.382], [2.622, 4.39, 11.159], [5.189, 3.599, 7.982], [0.355, 2.072, 9.044], [5.562, 2.706, 5.602], [7.225, 6.248, 11.68], [8.28, 10.356, 7.331], [5.281, 0.667, 11.37], [6.818, 10.139, 8.014], [4.544, 0.043, 5.212], [0.202, 0.826, 13.303], [2.729, 2.801, 10.801], [5.787, 8.408, 12.092], [9.733, 8.945, 9.565], [5.759, 1.071, 5.765], [3.595, 9.379, 7.362], [3.922, 6.666, 11.592], [6.502, 2.427, 9.799], [9.48, 6.137, 6.985], [3.132, 2.097, 12.199], [8.721, 3.647, 7.335], [3.735, 7.748, 5.353], [1.73, 9.409, 9.758], [0.486, 8.895, 5.728], [9.439, 2.159, 9.805], [9.568, 6.388, 10.563], [1.92, 6.02, 6.533], [4.563, 8.34, 8.166], [7.824, 1.39, 11.661], [1.916, 9.595, 5.284], [5.155, 4.507, 10.646], [0.292, 7.362, 5.159], [4.382, 8.196, 11.333], [7.234, 7.738, 12.405], [8.717, 0.44, 5.86], [3.476, 9.358, 5.734], [0.119, 4.393, 5.576], [10.071, 3.192, 6.571], [9.016, 2.471, 11.355], [9.642, 1.796, 5.858], [0.574, 0.648, 8.358], [3.169, 9.109, 11.93], [0.915, 10.522, 12.065], [4.101, 4.589, 13.246], [8.234, 5.179, 7.472], [8.465, 8.519, 11.69], [5.866, 0.78, 7.361], [7.102, 6.328, 21.25], [0.994, 4.252, 14.305], [5.353, 7.442, 20.959], [5.27, 5.104, 18.522], [7.101, 4.955, 22.722], [2.482, 3.12, 14.013], [1.854, 3.665, 22.35], [2.814, 8.655, 17.994], [3.604, 4.956, 22.721], [4.819, 6.481, 17.113], [8.853, 8.915, 22.346], [1.344, 8.138, 16.375], [1.856, 10.17, 20.763], [8.683, 4.673, 17.687], [3.869, 2.224, 17.63], [7.27, 0.953, 19.034], [3.602, 6.328, 21.248], [3.602, 10.205, 22.722], [10.603, 1.082, 21.246], [10.603, 4.958, 22.723], [3.603, 2.515, 22.777], [7.103, 7.765, 22.775], [1.846, 10.328, 18.618], [1.854, 4.919, 20.766], [8.843, 8.864, 15.181], [7.23, 2.5, 15.177], [1.492, 1.301, 14.232], [2.304, 0.922, 16.985], [10.581, 0.904, 19.188], [8.851, 4.92, 20.767], [8.853, 3.664, 22.35], [7.947, 10.18, 16.491], [10.603, 2.517, 22.774], [3.602, 7.764, 22.773], [5.353, 2.193, 20.96], [10.603, 7.768, 22.774], [4.528, 0.697, 13.852], [3.441, 2.763, 15.629], [10.73, 8.27, 14.691], [8.851, 10.169, 20.762], [2.089, 6.369, 17.011], [8.909, 1.928, 17.405], [9.134, 7.322, 16.465], [3.429, 3.984, 18.404], [8.852, 7.444, 20.958], [10.747, 9.418, 17.506], [7.536, 7.902, 13.979], [8.9, 10.326, 18.458], [3.577, 6.325, 19.183], [5.78, 3.189, 17.736], [6.939, 1.59, 16.851], [7.102, 1.079, 21.25], [0.666, 3.586, 18.409], [3.477, 1.013, 19.173], [10.602, 10.208, 22.716], [1.854, 8.915, 22.346], [5.352, 10.166, 20.765], [1.854, 2.196, 20.959], [3.398, 0.277, 15.379], [9.332, 3.204, 18.792], [5.354, 4.917, 20.764], [7.104, 2.515, 22.776], [7.104, 10.206, 22.721], [5.353, 8.912, 22.348], [10.602, 6.358, 19.106], [8.853, 2.196, 20.958], [3.602, 1.079, 21.25], [8.757, 6.703, 18.289], [1.852, 7.445, 20.958], [1.782, 5.18, 18.652], [10.602, 6.33, 21.25], [5.354, 3.664, 22.348], [6.947, 0.665, 13.816], [4.4, 5.822, 15.153], [5.791, 9.184, 18.706], [9.52, 10.541, 14.058], [8.082, 8.549, 18.658], [4.289, 1.012, 12.424], [5.022, 0.713, 16.644], [3.486, 7.168, 17.813], [0.551, 6.268, 14.173], [6.948, 6.091, 19.103], [2.811, 8.941, 15.312], [5.83, 3.583, 14.158], [9.847, 4.198, 15.813]]}, "run_times": ["melt and quench of 2 cells with the learned potential PET-MAD, 64 runs (157 atoms): 2,013 to 5,368 s each on 4 vCPUs (AMD EPYC, Intel Xeon).", "r²SCAN relaxation, 124 runs (157 atoms): 107 to 749 s each on 16 vCPUs (AMD EPYC, Intel Xeon).", "HSE06 single point, 4 runs (157 atoms): 592 to 692 s each on 16 vCPUs (AMD EPYC)."]}